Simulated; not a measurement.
{"title": "HF breaking the Si–Si dimer bond of (*Si)₂(*SiH)SiF, with H₂O as the proton's relay, on Si(100)-(2×1), with one H on each dimer atom (strained by +2%)", "sort": "cleavage of a dimer bond", "process": "chemical etching, by neutral molecules or atoms in a vacuum, with no ions, light or solvent", "equation": "(*Si)₂(*SiH)SiF + HF(g) + H₂O(g) → (*Si)₂SiF₂ + *SiH₂ + H₂O(g)", "notation": "A star marks an atom that is bound to the rest of the solid, a dot a dangling bond, and (g) one molecule or atom in the gas.", "surface": "Si(100)-(2×1), with one H on each dimer atom. The slab was stretched by 2% along both directions of its plane, and its held atoms kept their heights. On the reacting Si atom, F took the place of H.", "molecules": ["HF, hydrogen fluoride", "H₂O, water"], "series": [{"series": "A molecule breaks one of a surface atom's bonds (the etchant: HF; the surface: Si(100)-(2×1), with one H on each dimer atom; the site: 1; the bond: to *SiH (a dimer bond); the atom's end groups: F; the atom's bonds to the solid: 3; the strain, in %: 2)", "what_changes": "the proton's relay", "here": "H₂O"}, {"series": "A molecule breaks one of a surface atom's bonds (the etchant: HF; the proton's relay: H₂O; the surface: Si(100)-(2×1), with one H on each dimer atom; the site: 1; the atom's end groups: F; the atom's bonds to the solid: 3; the strain, in %: 2; the kind of bond: one to the solid)", "what_changes": "the bond", "here": "to *SiH (a dimer bond)"}, {"series": "A molecule breaks one of a surface atom's bonds (the etchant: HF; the proton's relay: H₂O; the surface: Si(100)-(2×1), with one H on each dimer atom; the site: 1; the bond: to *SiH (a dimer bond); the atom's end groups: F; the atom's bonds to the solid: 3)", "what_changes": "the strain, in %", "here": "2"}], "method": {"slab": "The slab was cut from the bulk crystal, with 7 atomic layers and an H-capped back. The lowest 2 layers and their H are held. For this record DFT relaxed all but the 32 held atoms of the slab's 80 (Si₅₆H₂₃F), in a periodic cell of 11.09 by 11.09 Å at 90° (1.23 nm²) that is 25 Å high. The cell's sides and the held atoms' places were set beforehand, with our DFT code, another plane-wave PAW code.", "dft": "Plane-wave PAW DFT in VASP 6.6.1, with a cutoff of 500 eV, a 2×2 mesh of k-points shifted from Γ by 0.5 and 0.5 of a step, Gaussian smearing of 0.01 eV and a dipole correction. Each gas is one molecule in a box, at the same cutoff. The PAW datasets are VASP's F_GW_new, H_GW, O_GW_new and Si, whose projectors are applied in real space on slabs. Structures were converged on r²SCAN+rVV10's own forces, to 0.03 eV/Å unless a doubt says otherwise, by our optimiser, in which a learned potential only chooses the next point. Each energy is then a single point from a fresh start, with its total moment held at a whole number. Where a closed shell on a slab had orbitals that polarise easily, or a narrow gap, a start with opposed moments was tried too, and a triplet if that won, if the gap was narrow or, in r²SCAN+rVV10, if one atom had filled and empty levels close together. A molecule with a small gap was tried at other total moments. Other methods began from r²SCAN+rVV10's moments, and on a slab kept an open shell's total. The lowest state is given, and that search can miss a lower one. The values in HSE06-D3(BJ), rev-vdW-DF2 and RPBE are such single points on r²SCAN+rVV10's structures, and not those methods' own minima or saddles. RPBE has no dispersion term, so can put a state that dispersion binds, as it does a large adsorbed molecule, far too high. Short launches in RPBE start each run, seed its spins, and print the charges of r²SCAN+rVV10's orbitals, which they then hold still. Their energies and forces, of which VASP can warn, aren't used. HSE06's exact exchange is on VASP's coarser grid (PRECFOCK = Fast), which by an estimate puts about 1% of such cases off by 0.02 to 0.05 eV, or over 10% of a small value.", "search": "Paths were searched with the potential PET-MAD (PET-MAD-S 1.6, learned from r²SCAN without spin), with D3(BJ) added. From 1 choice of reacting atoms it relaxed 179 poses with the bonds half made, tried to climb from 27 of them to saddles, and drove the bonds from 16 other starts, and found 7 paths, repeats included. 6 of the lowest paths were then tried in DFT. The record gives one that runs downhill from the gas if there is one, and otherwise the lowest, preferring those without side reactions. Each saddle has a negative curvature in DFT, and was followed down on both sides. A lower path, or another reaction altogether, may exist. Any barrier between the gas and the path's start wasn't searched for in DFT. Beside those counts, a second search from 40 new starts, with another learned potential, offered DFT two further paths. The lowest product was also sought by a second search, from new starts. DFT also relaxed an adsorbed form that an earlier search had met on this surface, for this step or another. That gave the adsorbed complex.", "clusters": "A value “on a cluster” is the slab's in HSE06-D3(BJ), plus the named method's less HSE06-D3(BJ)'s on H16F2OSi9, which is cut from each structure around the reacting atoms, with H on its 12 cut bonds. A gas is its own cluster. Those runs are PySCF's, all-electron and scalar-relativistic (X2C), with density fitting and no counterpoise correction. The functionals are in x2c-TZVPPall with added diffuse functions, and the VV10 and rVV10 terms are evaluated on densities that were converged without them. Whatever the cluster leaves out, such as most of a molecule's binding by dispersion, stays the hybrid's. As a test of the cut, the change from r²SCAN+rVV10 to HSE06-D3(BJ) in the reaction energy differs by 0.03 eV between cluster and slab, or 2% of that value. In six steps of deposition, ωB97M-V's values on a cluster lay a mean 0.07 eV (6%) from its values on the whole slab in our DFT code, mostly binding more, and 0.19 eV (25%) for one adsorption.", "zero_point_terms": "They are harmonic, from the vibrations of 13 atoms at and around the reacting bonds, with all the others held. DFT's are from central differences of 0.03 Å, which soften the turning of an X–H, so that a free H₂'s or HF's reads up to about 200i cm⁻¹. "}, "known_errors": ["Where 17 saddles from the same search were set against experiments, mostly for small molecules on silicon and metals, r²SCAN+rVV10's energy from the gas was off by 0.38 eV on average (70% of their mean size), and too low in 16. Against seven measured activation energies of eliminations from silanes, halodisilanes and germanes in the gas, r²SCAN+rVV10 with zero-point terms was off by 0.18 eV on average (8%), and missed our mark on the changes between like reactions (0.28 eV off, or about 100% of their mean size). On those molecules ωB97M-V (7%) and CCSD(T) (5%) met our marks. The highest step of one atom's removal didn't predict the measured activation energies of eight whole etches of Si and SiO₂, and missed our mark. Three of those, all by halogens or their atoms, had a stage for which no path to a stable product was found, and the other five were off by 0.8 eV on average (about 80%). These checks, and any counts of repeated searches, are from calculations in our DFT code, another code. The quickest 26 of 28 steps that were searched afresh in both codes had the same sort of outcome, though in one a search found only a part of the path. Their r²SCAN+rVV10 barriers and other energies differed by a mean 0.018 eV (under 2%), and by at most 0.05 eV but for two reaction energies (0.13 and 0.28 eV), whose searches probably found different products. The other 2 weren't compared.", "In a random 44 steps with a whole barrier, a harder search from another seed moved that by a mean 0.04 eV (3%), and lowered no highest saddle by over 0.05 eV, but in two it found only a barrier 0.3 or 0.5 eV (5 or 48%) higher. Of eight with a partial or stray path, it lowered one by 1.05 eV (75% of those barriers' mean). Of 11 with no barrier, it gave a saddle in one. ", "Energies are electronic ones, extrapolated to no smearing, with no zero-point, thermal or entropy terms and no spin–orbit coupling. They hold for this slab and coverage, and the slab's size wasn't varied for this case."], "doubts": ["This is the flat monohydride, whereas a wafer that was last cleaned in HF is rougher and richer in H.", "Some of these results are doubtful; see the notes after them."], "reacting_bonds": {"mechanism_searched": "The reacting Si atom gains F, and the Si atom from which it parts gains H. The proton goes by way of H₂O, which takes it and gives up one of its own.", "site_and_mechanism": "by a relay", "bonds_to_form": ["Si49–F81", "O83–H82", "Si52–H84"], "bonds_to_break": ["F81–H82", "O83–H84", "Si49–Si52"]}, "outcome": "One saddle was found on the path.", "values": [{"quantity": "barrier, for a part of the step", "definition": "The energy of the saddle less that of the adsorbed complex. The path itself starts 0.23 eV above the latter, and no barrier between those two was calculated.", "eV": {"r²SCAN+rVV10": 1.05, "HSE06-D3(BJ)": 1.14, "rev-vdW-DF2": 1.1, "RPBE": 1.39, "ωB97M-V on a cluster": 1.13}, "agreement": "The slab's 3 methods with dispersion span 0.09 eV, or 9% of r²SCAN+rVV10's value.", "zero_point_term_to_add_eV": {"r²SCAN+rVV10": -0.04}}, {"quantity": "saddle's energy from the gas, for a part of the step", "definition": "The energy of the saddle less that of the reactants apart. It's negative where the saddle lies below the gas's level.", "eV": {"r²SCAN+rVV10": 0.1, "HSE06-D3(BJ)": 0.29, "rev-vdW-DF2": 0.21, "RPBE": 1.05, "ωB97M-V on a cluster": 0.29}, "agreement": "The slab's 3 methods with dispersion agree on the sign, and span 0.19 eV. RPBE, without dispersion, has the same sign as r²SCAN+rVV10.", "zero_point_term_to_add_eV": {"r²SCAN+rVV10": 0.12}}, {"quantity": "reverse barrier, for a part of the step", "definition": "The energy of the saddle less that of the path's end.", "eV": {"r²SCAN+rVV10": 2.0, "HSE06-D3(BJ)": 1.93, "rev-vdW-DF2": 1.9, "RPBE": 2.05, "ωB97M-V on a cluster": 2.16}, "agreement": "The slab's 3 methods with dispersion span 0.10 eV, or 5% of r²SCAN+rVV10's value.", "zero_point_term_to_add_eV": {"r²SCAN+rVV10": 0.03}}, {"quantity": "adsorption energy", "definition": "The energy of the adsorbed complex less that of the reactants apart. It's negative where the gas binds, before it reacts. Only places near the reacting sites were searched.", "eV": {"r²SCAN+rVV10": -0.95, "HSE06-D3(BJ)": -0.85, "rev-vdW-DF2": -0.89, "RPBE": -0.33, "ωB97M-V on a cluster": -0.83}, "agreement": "The slab's 3 methods with dispersion agree on the sign, and span 0.10 eV, or 11% of r²SCAN+rVV10's value. RPBE, without dispersion, has the same sign as r²SCAN+rVV10.", "zero_point_term_to_add_eV": {"r²SCAN+rVV10": 0.16}}, {"quantity": "reaction energy", "definition": "The energy of the products apart less that of the reactants apart. It's negative where the step releases energy. The surface after was relaxed from this path's end, and may not be in its lowest form.", "eV": {"r²SCAN+rVV10": -1.65, "HSE06-D3(BJ)": -1.44, "rev-vdW-DF2": -1.48, "RPBE": -1.07, "ωB97M-V on a cluster": -1.66}, "agreement": "The slab's 3 methods with dispersion agree on the sign, and span 0.21 eV, or 13% of r²SCAN+rVV10's value. RPBE, without dispersion, has the same sign as r²SCAN+rVV10.", "zero_point_term_to_add_eV": {"r²SCAN+rVV10": 0.04}}, {"quantity": "reaction energy before anything leaves", "definition": "The energy of the path's end less that of the reactants apart.", "eV": {"r²SCAN+rVV10": -1.9, "HSE06-D3(BJ)": -1.64, "rev-vdW-DF2": -1.69, "RPBE": -1.0, "ωB97M-V on a cluster": -1.87}, "agreement": "The slab's 3 methods with dispersion agree on the sign, and span 0.26 eV, or 14% of r²SCAN+rVV10's value. RPBE, without dispersion, has the same sign as r²SCAN+rVV10.", "zero_point_term_to_add_eV": {"r²SCAN+rVV10": 0.09}}, {"quantity": "desorption energy of what leaves", "definition": "The energy of the products apart less that of the path's end. It includes the surface's relaxation afterwards, and no barrier to it was searched for.", "eV": {"r²SCAN+rVV10": 0.25, "HSE06-D3(BJ)": 0.2, "rev-vdW-DF2": 0.21, "RPBE": -0.07, "ωB97M-V on a cluster": 0.21}, "agreement": "The slab's 3 methods with dispersion agree on the sign, and span 0.05 eV, or 20% of r²SCAN+rVV10's value. RPBE, without dispersion, has the opposite sign to r²SCAN+rVV10.", "zero_point_term_to_add_eV": {"r²SCAN+rVV10": -0.06}}], "notes": ["Where two minima follow each other on the path, the saddle between them wasn't located. They can differ in conformation or in bonding.", "A separate search over sites and conformers found no product of this equation alone that lies more than 0.05 eV below this path's.", "No rate is given, since the barrier or the vibrations that were calculated don't support one."], "states": {"about": "All of these are r²SCAN+rVV10's, unless a key names another method. An atom's number is its place in the cell, and a bonded neighbour is any atom within about 1.3 times the sum of the covalent radii, which at a saddle can be a mere contact. Energies count from the surface before the step, with any arriving gas far away. An imaginary wavenumber is from DFT's curvature along a direction that the optimiser's model gave, so its size is roughly a lower limit. Stiff vibrations are the harmonic ones above 1300 cm⁻¹, of the atoms around the reacting bonds alone. A slab's gap and edges are those of the whole thin slab at its k-points, surface states and underside included, so they aren't the material's own. Those points omit Γ, so they can overstate even the slab's gap, and serve only to compare states. Where a molecule has no bound empty level, its LUMO is a state of its box. The dipole is the whole cell's, and is positive where its positive end is on top. Bader's charges are left out where their basins were doubtful, and on a slab with covalent bonds between like atoms, where their signs can mislead. Hirshfeld's are on another scale, and are usually several times smaller. ", "in_order": [{"state": "the surface before the step", "is": "a minimum", "lengths_Å": {"Si49–Si52": 2.42}, "stiff_vibrations_per_cm": [2160], "bonded_neighbours_Å": {"Si49": "F80 1.62, Si48 2.38, Si41 2.38, Si52 2.42", "Si52": "H75 1.49, Si43 2.37, Si44 2.38, Si49 2.42"}, "hirshfeld_charges_e": {"Si49": 0.18, "Si52": 0.07}, "gap_eV": {"r²SCAN+rVV10": 1.61, "HSE06-D3(BJ)": 2.05}, "band_edges_from_the_vacuum_eV": {"r²SCAN+rVV10": {"highest_filled": -5.61, "lowest_empty": -4.0}, "HSE06-D3(BJ)": {"highest_filled": -5.87, "lowest_empty": -3.83}}, "dipole_e_Å": -0.09}, {"state": "the first arriving gas", "is": "a molecule of HF", "lengths_Å": {"F81–H82": 0.92}, "stiff_vibrations_per_cm": [4055], "bonded_neighbours_Å": {"F81": "H82 0.92", "H82": "F81 0.92"}, "hirshfeld_charges_e": {"F81": -0.22, "H82": 0.22}, "homo_lumo_gap_eV": {"r²SCAN+rVV10": 9.72, "HSE06-D3(BJ)": 10.73}}, {"state": "the second arriving gas", "is": "a molecule of H₂O", "lengths_Å": {"O83–H84": 0.96}, "stiff_vibrations_per_cm": [1629, 3778, 3882], "bonded_neighbours_Å": {"O83": "H84 0.96, H85 0.96", "H84": "O83 0.96"}, "hirshfeld_charges_e": {"O83": -0.31, "H84": 0.15}, "homo_lumo_gap_eV": {"r²SCAN+rVV10": 7.19, "HSE06-D3(BJ)": 7.95}}, {"state": "the adsorbed complex", "is": "a minimum off the path, the lowest that was found with the gas whole, which may lie at another site", "energy_eV": -0.95, "lengths_Å": {"O83–H82": 1.52, "F81–H82": 0.97, "O83–H84": 0.97, "H84–F80": 1.85, "F81–Si46": 3.04}, "stiff_vibrations_per_cm": [1631, 2152, 2982, 3674, 3807], "bonded_neighbours_Å": {"Si46": "Si35 2.37, Si54 2.37, Si51 2.37, Si34 2.40", "F80": "Si49 1.64", "F81": "H82 0.97", "H82": "F81 0.97", "O83": "H85 0.96, H84 0.97", "H84": "O83 0.97"}, "hirshfeld_charges_e": {"Si46": 0.01, "F80": -0.18, "F81": -0.21, "H82": 0.12, "O83": -0.21, "H84": 0.14}, "gap_eV": {"r²SCAN+rVV10": 1.61, "HSE06-D3(BJ)": 2.04}, "dipole_e_Å": 0.1}, {"state": "the path's start", "is": "a minimum", "energy_eV": -0.72, "lengths_Å": {"Si49–F81": 3.15, "O83–H82": 1.58, "Si52–H84": 3.52, "F81–H82": 0.96, "O83–H84": 0.96, "Si49–Si52": 2.43}}, {"state": "intermediate 1", "is": "a minimum", "energy_eV": -0.03, "lengths_Å": {"Si49–F81": 1.74, "O83–H82": 1.05, "Si52–H84": 2.42, "F81–H82": 1.4, "O83–H84": 1.02, "Si49–Si52": 2.72}}, {"state": "the saddle", "is": "a saddle", "energy_eV": 0.1, "lengths_Å": {"Si49–F81": 1.67, "O83–H82": 1.01, "Si52–H84": 2.1, "F81–H82": 1.52, "O83–H84": 1.05, "Si49–Si52": 3.34}, "angles_deg": {"H82–F81–Si49": 126, "Si52–Si49–F81": 77, "F81–H82–O83": 160, "H84–O83–H82": 99, "O83–H84–Si52": 150, "Si49–Si52–H84": 79}, "imaginary_wavenumber_per_cm": 365, "stiff_vibrations_per_cm": [1580, 1616, 1915, 2363, 2970, 3413], "bonded_neighbours_Å": {"Si49": "F80 1.64, F81 1.67, Si48 2.35, Si41 2.37", "Si52": "H75 1.54, Si44 2.34, Si43 2.35", "F81": "Si49 1.67", "H82": "O83 1.01", "O83": "H85 0.99, H82 1.01, H84 1.05", "H84": "O83 1.05"}, "hirshfeld_charges_e": {"Si49": 0.27, "Si52": -0.07, "F81": -0.16, "H82": 0.16, "O83": -0.07, "H84": 0.12}, "gap_eV": {"r²SCAN+rVV10": 1.4, "HSE06-D3(BJ)": 1.81}, "dipole_e_Å": 0.37}, {"state": "the path's end", "is": "a minimum", "energy_eV": -1.9, "lengths_Å": {"Si49–F81": 1.61, "O83–H82": 0.97, "Si52–H84": 1.48, "F81–H82": 1.93, "O83–H84": 2.65, "Si49–Si52": 4.22}, "stiff_vibrations_per_cm": [1627, 2155, 2253, 3738, 3846], "bonded_neighbours_Å": {"Si49": "F80 1.61, F81 1.61, Si41 2.36, Si48 2.37", "Si52": "H84 1.48, H75 1.49, Si44 2.37, Si43 2.37", "F81": "Si49 1.61", "H82": "O83 0.97", "O83": "H85 0.96, H82 0.97", "H84": "Si52 1.48"}, "hirshfeld_charges_e": {"Si49": 0.32, "Si52": 0.13, "F81": -0.16, "H82": 0.12, "O83": -0.28, "H84": -0.07}, "gap_eV": {"r²SCAN+rVV10": 1.67, "HSE06-D3(BJ)": 2.11}, "dipole_e_Å": 0.05}, {"state": "the surface after the step", "is": "a minimum", "lengths_Å": {"Si49–F81": 1.6, "Si52–H84": 1.48, "Si49–Si52": 4.21}, "stiff_vibrations_per_cm": [2154, 2229], "bonded_neighbours_Å": {"Si49": "F81 1.60, F80 1.61, Si48 2.36, Si41 2.36", "Si52": "H84 1.48, H75 1.49, Si43 2.37, Si44 2.37", "F81": "Si49 1.60", "H84": "Si52 1.48"}, "hirshfeld_charges_e": {"Si49": 0.32, "Si52": 0.12, "F81": -0.18, "H84": -0.07}, "gap_eV": {"r²SCAN+rVV10": 1.67, "HSE06-D3(BJ)": 2.11}, "band_edges_from_the_vacuum_eV": {"r²SCAN+rVV10": {"highest_filled": -5.61, "lowest_empty": -3.94}, "HSE06-D3(BJ)": {"highest_filled": -5.87, "lowest_empty": -3.76}}, "dipole_e_Å": -0.1}, {"state": "the leaving gas", "is": "a molecule of H₂O", "lengths_Å": {"O83–H82": 0.96}, "stiff_vibrations_per_cm": [1629, 3779, 3882], "bonded_neighbours_Å": {"H82": "O83 0.96", "O83": "H85 0.96, H82 0.96"}, "hirshfeld_charges_e": {"H82": 0.15, "O83": -0.31}, "homo_lumo_gap_eV": {"r²SCAN+rVV10": 7.19, "HSE06-D3(BJ)": 7.95}}]}, "structures": {"about": "Positions in Å of the reacting groups and the atoms that hold them, with the vacuum along +z. The minima and saddles are r²SCAN+rVV10's. The slab is periodic in its plane, so two bonded atoms may be printed a cell apart.", "the path's start": "Si41 4.24 6.85 13.62; Si43 4.08 1.47 13.67; Si44 6.85 4.24 13.62; Si48 1.46 4.07 13.68; Si49 3.31 5.03 14.83; Si52 5.03 3.32 14.83; H75 5.46 3.01 16.23; F80 2.95 5.54 16.32; F81 2.77 2.77 16.96; H82 3.37 2.18 17.42; O83 4.39 1.15 18.07; H84 5.27 1.36 17.75; H85 4.18 0.28 17.70", "the saddle": "Si41 4.26 6.87 13.67; Si43 4.14 1.48 13.62; Si44 6.88 4.21 13.66; Si48 1.43 4.07 13.60; Si49 2.71 5.56 14.90; Si52 5.11 3.23 14.84; H75 5.75 2.46 16.01; F80 1.61 6.72 15.23; F81 2.88 5.14 16.50; H82 2.97 3.73 17.06; O83 3.37 2.83 17.32; H84 4.21 2.85 16.71; H85 2.80 2.11 16.95", "the path's end": "Si41 4.24 6.92 13.62; Si43 4.10 1.42 13.68; Si44 6.90 4.21 13.64; Si48 1.41 4.07 13.66; Si49 2.68 5.67 14.86; Si52 5.66 2.68 14.95; H75 6.66 1.69 15.46; F80 1.61 6.72 15.44; F81 3.35 5.10 16.22; H82 2.99 3.48 17.19; O83 2.85 2.53 17.29; H84 5.08 3.35 16.13; H85 2.08 2.45 17.87"}, "notes_on_the_results": {"doubts": ["F81–H82 parted between the path's start and intermediate 1, where no saddle was located, so the saddles given are those of other parts of the step.", "Intermediate 1 lies 0.69 eV above the path's start. No path up to it was converged, so a higher saddle may lie there."]}, "run_times": ["search for the step's paths with the learned potential PET-MAD and D3(BJ) (85 atoms): 2,747 s on 16 vCPUs (AMD EPYC).", "starts for a second search with the learned potential PET-MAD and D3(BJ) (85 atoms): 256 s on 8 vCPUs (AMD EPYC).", "searches for saddles and their ends with a learned potential, and not DFT (85 atoms): 86 s on one shared H100.", "single points on a second search's paths with the learned potential PET-MAD and D3(BJ) (85 atoms): 117 s on 4 vCPUs (AMD EPYC).", "search for the lowest product with the learned potential PET-MAD and D3(BJ), 2 runs (82 to 85 atoms): 191 to 247 s each on 16 vCPUs (AMD EPYC).", "first guesses at the step's saddles with the learned potential PET-MAD and D3(BJ) (82 atoms): 270 s on 16 vCPUs (AMD EPYC).", "relaxations with a learned potential, and not DFT (82 atoms): 33 s on one shared H100.", "checks of the proposed structures with the learned potential PET-MAD and D3(BJ) (82 atoms): 22 s on 8 vCPUs (AMD EPYC).", "single points of a molecule or a capped cluster in HSE06-D3(BJ), ωB97M-V, r²SCAN+rVV10, in a triple-zeta basis, in PySCF, 5 runs (23 to 28 atoms): 205 to 344 s each on 16 vCPUs (AMD EPYC, Intel Xeon).", "single points of a molecule or a capped cluster in HSE06-D3(BJ), ωB97M-V, r²SCAN+rVV10, in a triple-zeta basis, in PySCF, 3 runs (2 to 3 atoms): 10 to 12 s each on 8 vCPUs (AMD EPYC)."]}